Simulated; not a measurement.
{"formula": "SnMoO2", "space_group": "P2/c", "property": "magnetic moments under pressure", "method": {"name": "r²SCAN+U (U = 2.7 eV on Mo), from cells of slightly less and more volume with the shape and atoms relaxed, at 0 K", "program": "our DFT code", "known_error": "In our tests of r²SCAN on three strongly magnetic metals, the net moment's fall with pressure was within 12% of the measured one in two of them, but three times too small in YFe₂, and in 29 crystals whose d ln m/d ln V was 1 or more, another meta-GGA found no magnetic order in half, and typically differed by a factor of two in the rest."}, "notes": ["The values leave out spin–orbit coupling.", "The remaining notes are on the crystal's structure and ground state.", "In r²SCAN+U, our DFT code puts Mo₂O₃, of which our lists have no measured sample, 0.2 eV per Mo below a mixture of Mo and MoO₂, with the metal at its fitted energy. VASP, whose U acts on other orbitals, puts it 0.1 eV above. So the energy of a reaction in which trivalent Mo changes its valence is unsure by a few tenths of an eV per Mo, which can bear on the energy above the hull.", "r²SCAN+U can choose the wrong magnetic order, or give one to a crystal that really has none."], "caution": "The crystal's structure or ground state is in some doubt; see the notes after the results.", "values": {"log_moment_slope_with_log_volume": 0.34, "hydrostatic_bulk_modulus_GPa": 119}, "structure": {"cell": {"a": 6.979, "b": 3.209, "c": 5.638, "beta": 105.93}, "sites": [["Sn", "2e", 0, 0.2384, 0.25], ["Mo", "2f", 0.5, 0.7386, 0.25], ["O", "4g", 0.3418, 0.2381, 0.3656]], "relaxed_in": "r²SCAN+U (U = 2.7 eV on Mo)", "starting_structure": "a calculated one from the Alexandria database"}, "ground_state": {"method": "r²SCAN+U", "program": "our DFT code", "energy_above_hull_meV_per_atom": 75, "magnetic_order": "antiferromagnetic"}, "notes_on_the_results": {"notes": ["With 2% less and more volume (steps of 0.02 in ln V), and the shape and atoms relaxed, in the same magnetic order, the pressure changes by +2.46 and −2.31 GPa, which is a bulk modulus of 119 GPa. Each 1% of volume changes a by 0.15%, b by 0.49% and c by 0.37%, and the angles too.", "The integral of the spin density's size, which is 0.72 μB per atom, changes by −0.71% when squeezed and by +0.66% when stretched, so d ln m/d ln V is 0.34.", "The remaining notes are on the crystal's structure and ground state.", "The crystal's relaxation began in space group C2/m with 4 atoms in the primitive cell, and didn't keep that symmetry.", "A U works against bonds between atoms of Mo or W, and favours moments in their place. In this crystal, atoms of Mo or W have moments, and their polyhedra share edges or faces. Not all such neighbours really bond. But if these do, their moments, their couplings and the gap may be false, and a form with shorter bonds may be more stable. An oxide may also seem much more stable than it is: of 36 with such moments, the U lowered the energy above the hull in 28, and by over 100 meV per atom in 11.", "The crystal comes out as a metal with its U, which suits insulators: a U favours moments, and an order of charges or orbitals that would open a gap can be missed."]}, "run_times": {"this_property": ["Our DFT code, r²SCAN+U relaxation in a fixed cell, 9 runs (16 atoms, 384 k-points, spin-polarised): from 45 s (3 steps) to 66 s (5 steps) on 16 vCPUs (AMD EPYC), summing to 8.6 min."]}}